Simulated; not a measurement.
{"formula": "Si", "space_group": "Fd-3m", "property": "the optical frequencies, with the atoms that move in each", "method": {"name": "lattice dynamics at Γ, starting from the crystal as relaxed in optB88-vdW", "program": "VASP 6.6.1", "run_in": "optB88-vdW", "as_run": ["VASP calculated the vibrations at Γ from displacements in optB88-vdW, for the relaxed crystal."], "in_general": "The harmonic frequencies at the zone centre of the primitive cell are calculated in the ground state's own method and magnetic order, for a metal or an insulator. They leave out the longitudinal shift, anharmonicity and the rest of the zone, so they can't show that a crystal is stable. Against 15 or more crystals' measurements, r²SCAN's and HSE06's highest frequency was typically 2 or 3% off, more if soft. Our DFT code gives the force constants, or VASP the forces on displaced atoms, from which our own scripts take them. The scripts impose the crystal's symmetry and the acoustic sum rule, and find the modes."}, "notes": ["VASP calculated the vibrations at Γ from displacements in optB88-vdW, for the relaxed crystal."], "values": {"lowest_optical_vibration_at_Γ_in_cm⁻¹": 503, "highest_vibration_at_Γ_without_the_longitudinal_shift_in_cm⁻¹": 503}, "structure": {"origin_choice": 2, "cell": {"a": 5.47}, "sites": [["Si", "8a", 0.125, 0.125, 0.125]], "relaxed_in": "optB88-vdW", "starting_structure": "a measured one from the Crystallography Open Database"}, "notes_on_the_results": {"notes": ["Optical vibrations at Γ in cm⁻¹: 503 (×3).", "The root mean square of all the frequencies at Γ, with the three acoustic ones as zero, is 356 cm⁻¹."]}, "run_times": {"this_calculation": ["VASP, optB88-vdW forces in one displaced cell for Γ phonons (2 atoms, 7×7×7 k-mesh): 20 s on 16 vCPUs (Intel Xeon)."]}}